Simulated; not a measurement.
{"formula": "Li2SrThSe4", "space_group": "P2/m", "property": "relaxed structure and formation energy", "method": {"name": "r²SCAN+rVV10", "program": "our DFT code"}, "notes": ["A learned potential took the relaxation's first steps, and DFT finished it. No distortion of lower symmetry was looked for, except any that an order of spins or orbitals brings, so the crystal may be unstable against one.", "The values with spin–orbit coupling rest on a further run, with no atom moved. All the others leave it out. In our tests on ThN and ThTe, the coupling raised the formation energy by 0.01 eV per atom in our DFT code, but by 0.06 and 0.03 in VASP.", "The hull is built from a list of measured and predicted phases of these elements, in the same method. Most of those were relaxed by a learned potential and then loosely by DFT, which in a few left the potential's cell as it was.", "In our tests the cohesive energies of Th to Cm missed by up to 1 eV per atom.", "A label such as Li1 counts that element's sites, in the structure's order.", "The formation energy is relative to bcc Li, fcc Sr (ferromagnetic in r²SCAN+rVV10, unlike the real metal; the moments lower that metal by about 8 meV per Sr atom), fcc Th and trigonal Se.", "Our list of phases has no other structure of this formula, so none was compared.", "Thorium has no stable isotope, so this crystal is radioactive.", "The gap in r²SCAN+rVV10 is typically 20 to 30% too narrow, by our tests."], "values": {"formation_energy_eV_per_atom": -1.844, "energy_above_hull_meV_per_atom": 62, "cohesive_energy_eV_per_atom": 4.64, "band_gap_eV": 2.01, "gap_is_direct": false, "least_direct_gap_eV": 2.03, "density_g_per_cm3": 5.31, "volume_Å3_per_atom": 25.39, "magnetic_order": "none", "formation_energy_with_spin_orbit_eV_per_atom": -1.844, "band_gap_with_spin_orbit_eV": 1.97, "least_direct_gap_with_spin_orbit_eV": 1.97, "dimensions_of_bonding": 3, "is_polar": false, "nearest_neighbours_Å": {"Li–Se": 2.8, "Th–Se": 2.87, "Sr–Se": 3.04}, "neighbours": {"Li1": "6 Se (4 at 2.96 and 2 at 2.98 Å) [LiSe₆ octahedron, angles 83 to 97°]", "Li2": "6 Se (2 at 2.80 and 4 at 2.87 Å) [LiSe₆ octahedron, angles 84 to 96°]", "Sr": "6 Se (4 at 3.04 and 2 at 3.05 Å) [SrSe₆ octahedron, angles 86 to 94°]", "Th": "6 Se (2 at 2.87 and 4 at 2.95 Å) [ThSe₆ octahedron]", "Se1": "1 Th at 2.87 Å, 3 Li (2 at 2.87 and 1 at 2.98 Å) and 2 Sr at 3.04 Å", "Se2": "3 Li (1 at 2.80 and 2 at 2.96 Å), 2 Th at 2.95 Å and 1 Sr at 3.05 Å"}, "lowest_mixture_of_other_formulas": [{"formula": "SrTh2Se5", "space_group": "P2_1/c", "share_of_atoms": 0.5, "formation_energy_eV_per_atom": -2.15, "structure_is_from": "the Materials Project"}, {"formula": "Li2Se", "space_group": "Fm-3m", "share_of_atoms": 0.375, "formation_energy_eV_per_atom": -1.42, "structure_is_from": "the Materials Project"}, {"formula": "SrSe", "space_group": "Fm-3m", "share_of_atoms": 0.125, "formation_energy_eV_per_atom": -2.388, "structure_is_from": "the Materials Project"}], "energy_above_that_mixture_meV_per_atom": 62}, "structure": {"cell": {"a": 6.883, "b": 4.263, "c": 7.371, "beta": 110.11}, "sites": [["Li", "1a", 0, 0, 0], ["Li", "1f", 0, 0.5, 0.5], ["Sr", "1e", 0.5, 0.5, 0], ["Th", "1g", 0.5, 0, 0.5], ["Se", "2m", 0.2394, 0, 0.7316], ["Se", "2n", 0.2396, 0.5, 0.2612]], "relaxed_in": "r²SCAN+rVV10", "before_relaxation": {"source": "a calculated one from the Alexandria database", "space_group": "P2/m", "cell": {"a": 6.937, "b": 4.296, "c": 7.422, "beta": 110.07}, "sites": [["Li", "1a", 0, 0, 0], ["Li", "1f", 0, 0.5, 0.5], ["Sr", "1e", 0.5, 0.5, 0], ["Th", "1g", 0.5, 0, 0.5], ["Se", "2m", 0.2399, 0, 0.7307], ["Se", "2n", 0.2411, 0.5, 0.263]]}}, "notes_on_the_results": {"notes": ["Through its 6 Se, Li1 shares edges with 6 Li, 4 Sr and 2 Th, and corners with 6 Th. Through its 6 Se, Li2 shares edges with 6 Li, 2 Sr and 4 Th, and corners with 6 Sr. Through its 6 Se, Sr shares edges with 6 Li, 2 Sr and 4 Th, and corners with 6 Li. Through its 6 Se, Th shares edges with 6 Li, 4 Sr and 2 Th, and corners with 6 Li.", "No moments survive from a start with parallel spins.", "The band gap is indirect, from a point near k = (0, 0.1, 0) to Γ. At their nearest, the two edges' k-points lie 0.14 Å⁻¹ apart. The least direct gap lies at Γ. Here k is in the reciprocal axes of the conventional cell."], "on_the_method": {"known_error": "On compounds with a large volume per atom in our tests, it missed measured formation enthalpies by 0.06 eV per atom and volumes by 1.7% on average. Its competing phases and elements may have used any of our builds. Put on one zero, their energies agreed within 0.13 meV per atom in nine of ten, but about one magnetic run in fifty ended in another state."}}, "run_times": {"relaxation_and_ground_state": ["The learned potential PET-MAD, first guess at the structure, which DFT may not use (8 atoms): 12 s on 4 vCPUs (AMD EPYC).", "Our DFT code, r²SCAN+rVV10 single point, 2 runs (8 atoms): 10 s (32 k-points) and 14 s (48 k-points, spin-polarised) on 4 vCPUs (Intel Xeon).", "Our DFT code, r²SCAN+rVV10 relaxation (8 atoms, 48 k-points, 6 steps): 27 s on 4 vCPUs (Intel Xeon).", "Our DFT code, r²SCAN+rVV10 relaxation (8 atoms, 200 k-points, 4 steps): 16 s on 16 vCPUs (Intel Xeon).", "Our DFT code, r²SCAN+rVV10 single point with band energies (8 atoms, 48 k-points, bands at 114 k-points): 8 s on 16 vCPUs (AMD EPYC).", "Our DFT code, r²SCAN+rVV10 single point with band energies, 3 runs (8 atoms, 48 k-points): from 10 s (bands at 8 k-points) to 14 s (bands at 6 k-points) on 4 vCPUs (Intel Xeon), summing to 37 s.", "Our DFT code, r²SCAN+rVV10+SOC single point with band energies (8 atoms, 32 k-points, bands at 15 k-points): 12 s on 16 vCPUs (Intel Xeon).", "Together these used 16 vCPU-minutes."]}}